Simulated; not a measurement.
{"formula": "Sc2Ru3Sn", "space_group": "Cmmm", "property": "relaxed structure and formation energy", "method": {"name": "r²SCAN", "program": "dft", "known_error": "On alloys and other crystals with few anions or none in our tests, it missed measured formation enthalpies by 0.05 eV per atom and volumes by 1.5% on average. Its competing phases and elements may have used any of our builds. Put on one zero, their energies agreed within 0.13 meV per atom in nine of ten, but about one magnetic run in fifty ended in another state."}, "notes": ["A learned potential took the relaxation's first steps, and DFT finished it. No distortion of lower symmetry was looked for, except any that an order of spins or orbitals brings, so the crystal may be unstable against one.", "The values with spin–orbit coupling rest on a further run, with no atom moved. All the others leave it out.", "The hull is built from a list of measured and predicted phases of these elements, in the same method. Most of those were relaxed by a learned potential and then loosely by DFT, which in a few left the potential's cell as it was.", "In our tests the cohesive energies of 22 transition metals missed by 0.4 eV per atom on average, and a compound carries its elements' errors in proportion.", "The states at the Fermi level are averaged over about 0.1 eV.", "A label such as Ru1 counts that element's sites, in the structure's order.", "The formation energy is relative to hcp Sc (ferromagnetic in r²SCAN, unlike the real metal; the moments lower that metal by about 40 meV per Sc atom), hcp Ru and grey Sn.", "r²SCAN puts grey tin, the reference for Sn, about 0.1 eV per atom too far below white tin, the metal (against the real difference in Mehl et al., arXiv:2010.07168). So a metal's formation energy can be about 0.1 eV too high for each Sn atom, as our fit to measured intermetallics also finds, with a wide scatter. That changes its energy above the hull only where elemental Sn is a competing phase."], "structure": {"cell": {"a": 4.457, "b": 13.52, "c": 3.238}, "sites": [["Sc", "4i", 0, 0.3346, 0], ["Ru", "2c", 0.5, 0, 0.5], ["Ru", "4j", 0, 0.1655, 0.5], ["Sn", "2a", 0, 0, 0]], "relaxed_in": "r²SCAN", "before_relaxation": {"source": "a calculated one from the Alexandria database", "space_group": "Cmmm", "cell": {"a": 4.474, "b": 13.595, "c": 3.266}, "sites": [["Sc", "4i", 0, 0.3349, 0], ["Ru", "2c", 0.5, 0, 0.5], ["Ru", "4j", 0, 0.1664, 0.5], ["Sn", "2a", 0, 0, 0]]}}, "values": {"formation_energy_eV_per_atom": -0.533, "energy_above_hull_meV_per_atom": 21, "cohesive_energy_eV_per_atom": 5.57, "band_gap_eV": 0.0, "states_at_fermi_level_per_eV_per_atom": 0.57, "unenhanced_sommerfeld_coefficient_mJ_per_K2_per_mol_of_atoms": 1.35, "density_g_per_cm3": 8.71, "volume_Å3_per_atom": 16.26, "magnetic_order": "none", "formation_energy_with_spin_orbit_eV_per_atom": -0.53, "band_gap_with_spin_orbit_eV": 0.0, "states_at_fermi_level_with_spin_orbit_per_eV_per_atom": 0.59, "dimensions_of_bonding": 3, "is_polar": false, "nearest_neighbours_Å": {"Ru–Sn": 2.75, "Sc–Ru": 2.75}, "neighbours": {"Sc": "8 Ru (4 at 2.75, 2 at 2.76 and 2 at 2.80 Å), 2 Sn at 3.16 Å and 4 Sc (2 at 3.19 and 2 at 3.24 Å)", "Ru1": "4 Sn at 2.75 Å, 4 Sc at 2.76 Å and 6 Ru (4 at 3.16 and 2 at 3.24 Å)", "Ru2": "6 Sc (4 at 2.75 and 2 at 2.80 Å), 2 Sn at 2.76 Å and 6 Ru (2 at 3.16, 2 at 3.19 and 2 at 3.24 Å)", "Sn": "8 Ru (4 at 2.75 and 4 at 2.76 Å), 4 Sc at 3.16 Å and 2 Sn at 3.24 Å"}, "lowest_mixture_of_other_formulas": [{"formula": "Sc3Ru4Sn", "space_group": "R-3m", "share_of_atoms": 0.667, "formation_energy_eV_per_atom": -0.547, "structure_is_from": "Alexandria"}, {"formula": "ScRu2Sn", "space_group": "Fm-3m", "share_of_atoms": 0.333, "formation_energy_eV_per_atom": -0.535, "structure_is_from": "the Materials Project"}], "energy_above_that_mixture_meV_per_atom": 10}, "notes_on_the_results": {"notes": ["The crystal lies 21 meV per atom above another structure of this formula, one built by analogy with a form of PaSc₂Ru₃, in space group P-3m1. That structure has a formation energy of −0.555 eV per atom and 16.2 Å³ per atom, and is listed with 6 atoms in its primitive cell. On its own mesh of k-points, that structure's gap is zero in r²SCAN.", "No lower state came from starting with parallel or opposed spins."]}, "run_times": {"relaxation_and_ground_state": ["The learned potential PET-MAD, first guess at the structure, which DFT may not use (6 atoms): 12 s on 4 vCPUs (AMD EPYC).", "r²SCAN single point, 12 runs: from 6 s (6 atoms, 320 k-points, light settings) to 19 s (12 atoms, 160 k-points, spin-polarised, light settings) on 4 vCPUs (AMD EPYC), summing to 2.5 min.", "r²SCAN relaxation (6 atoms, 384 k-points, 5 steps): 15 s on 4 vCPUs (AMD EPYC).", "r²SCAN relaxation (6 atoms, 936 k-points, 6 steps): 11 s on 16 vCPUs (AMD EPYC).", "r²SCAN single point with band energies (6 atoms, 432 k-points, bands at 359 k-points): 9 s on 16 vCPUs (AMD EPYC).", "r²SCAN single point with density of states (6 atoms, 243 k-points, 1,944-point k-mesh for the density of states): 12 s on 4 vCPUs (AMD EPYC).", "r²SCAN+SOC single point with density of states (6 atoms, 243 k-points, 1,944-point k-mesh for the density of states): 29 s on 16 vCPUs (Intel Xeon).", "Together these used 26 vCPU-minutes."]}}